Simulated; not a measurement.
{"material": "ScPt on CdS(000-1)", "family": "metallic compounds on III–V and II–VI semiconductors", "design": {"semiconductor": "CdS", "face": "(000-1)", "contact": "ScPt"}, "name": "ScPt on CdS(000-1)", "semiconductor": "CdS", "semiconductor_face": "(000-1)", "contact": "ScPt", "contact_structure": "relaxed from COD 1523662", "contact_space_group": "Pm-3m", "spin": "none, so any magnetic order is left out", "terminating_element": null, "segregated_element": null, "method": "Periodic cells of alternating semiconductor and contact, each with two interfaces and its own orientation of the contact, which takes the strain. The learned potential PET-MAD chose each cell's endings and arrangement. Our DFT code then relaxed all but the semiconductor's middle in r²SCAN (PAW, 480 eV). A barrier joins r²SCAN's Fermi level to the bulk's HSE06 band edges through the electrostatic potential in that middle, with spin–orbit coupling in the valence edge. It is the named face's, and the interface energy is the mean of that face's and the opposite one's. The interface energy is against the bulk semiconductor and the strained contact, whose strain energy is the learned potential's, at the chemical potentials given, which are in the middle of any range that is left free, and against the pure element for any added atoms. That with no reservoir has each cell at the potentials that favour it least, of those that the two crystals allow. A relaxation has settled once its forces are under 0.12 eV/Å and the next step promises under 0.03 eV, or once they are under 0.35 eV/Å and two steps have gained under 0.03 eV.", "check_against_measurements": {"summary": "This method failed its comparison with measurements on such contacts. Against 47 published barriers of cleanly laid contacts on III–V crystals, nearly all pure metals and two on an antimony-covered face, it was 0.30 eV off (root mean square), and 0.19 eV too low on average. The difference between two contacts on one crystal was 0.22 eV off, which is worse than the 0.17 eV of predicting none, though the difference between two semiconductors under one metal did beat that. These compounds, the ordered alloys and interface energies are unchecked. So these values are this method's, and aren't known to be a real contact's.", "properties": {}}, "notes": ["on this polar face the barrier is rough, as the potential's slope in the semiconductor's middle is followed in a straight line to the face", "every interface is clean and at 0 K; the search lets the outer 3 to 4 Å of each crystal mix, which for a reactive metal can take up most or all of the contact, as that may be only 11 Å thick", "the search is short and can miss the lowest arrangement, and the barriers have no image lowering or band bending", "the k-mesh is shifted to leave out the zone's centre, so states at a band's very edge aren't sampled; a negative barrier means that the Fermi level lies in the band, and its size is rough", "VASP supplied the band edges' small steps from the k-mesh to the true extrema, and the spin–orbit shift", "the search could add or remove outer atoms, so the element that meets the contact needn't be the one that usually ends this face", "the comparison with measurements above has no II–VI crystal; in a separate one, electron barriers on ZnS, ZnTe and CdTe were nearly 0.4 eV too low"], "caution": "Some of these results are doubtful; see the notes after them.", "electron_barrier_eV": 0.56, "hole_barrier_eV": 1.61, "hse06_band_gap_eV": 2.16, "interface_energy_J_per_m2": -0.56, "interface_energy_with_no_reservoir_J_per_m2": 0.75, "values_are": "means over the cells", "cells_without_a_result": 0, "barrier_standard_error_eV": 0.12, "barrier_standard_error_is": "from these cells' scatter", "chemical_potentials_against_the_elements_eV": {"Cd": -0.81, "S": -0.81, "Sc": -1.32, "Pt": -1.32}, "cells": [{"contact_face": "(111)", "contact_strains_percent": [3.7, 3.7], "area_angstrom2": 60.2, "formula": "Cd26Pt17S32Sc21", "electron_barrier_eV": 0.44, "hole_barrier_eV": 1.73, "interface_energy_J_per_m2": -0.69, "rough_electron_barrier_at_the_opposite_face_eV": -0.45, "k_mesh": [4, 4, 1], "largest_force_eV_per_angstrom": 0.097, "relaxation_settled": true, "thickest_mixed_layer_angstrom": 1.5, "contact_atoms": 38, "contact_atoms_over_3.6_angstrom_from_the_semiconductors": 19, "structure_from_the_learned_potential": {"lattice_angstrom": [[8.341, 0.0, 0.0], [4.17, 7.223, 0.0], [2.252, 3.291, 35.598]], "species": ["Pt", "Pt", "Pt", "Sc", "Sc", "Sc", "Pt", "Pt", "S", "Sc", "Sc", "S", "S", "S", "Sc", "S", "Cd", "Cd", "Cd", "S", "Cd", "S", "S", "S", "Cd", "Cd", "Cd", "Cd", "S", "S", "S", "S", "Cd", "Cd", "Cd", "Cd", "S", "S", "S", "S", "Cd", "Cd", "Cd", "Cd", "S", "S", "S", "S", "Cd", "Cd", "Cd", "Cd", "S", "S", "S", "S", "Cd", "Cd", "Cd", "Cd", "S", "S", "S", "S", "Cd", "Sc", "Cd", "S", "S", "S", "Sc", "Sc", "Pt", "Pt", "Pt", "Sc", "Sc", "Sc", "Pt", "Pt", "Pt", "Sc", "Sc", "Sc", "Pt", "Pt", "Pt", "Sc", "Sc", "Sc", "Pt", "Pt", "Pt", "Sc", "Sc", "Sc"], "cartesian_positions_angstrom": [[6.09, -0.482, -14.85], [5.835, 4.026, -14.981], [1.684, 1.909, -14.718], [0.473, -0.551, -13.988], [4.427, 1.721, -14.016], [8.938, 4.304, -13.942], [7.322, 1.914, -13.545], [3.362, 4.212, -13.46], [6.983, 5.732, -13.431], [5.664, 3.981, -12.098], [1.477, 1.906, -11.933], [10.194, 4.523, -11.528], [4.776, 6.674, -11.288], [4.123, 1.297, -11.413], [6.433, -0.003, -11.877], [7.374, 2.438, -11.004], [8.216, 7.429, -8.993], [10.388, 3.846, -8.956], [4.286, 7.102, -8.764], [6.285, 0.97, -8.018], [6.472, 3.396, -8.672], [2.013, 1.405, -8.105], [4.298, 4.656, -8.099], [8.313, 5.018, -8.098], [6.256, 1.204, -5.5], [8.341, 4.816, -5.5], [2.085, 1.204, -5.5], [4.17, 4.816, -5.5], [0.0, 0.0, -4.666], [10.426, 3.612, -4.666], [8.341, 7.223, -4.666], [6.256, 3.612, -4.666], [0.0, 0.0, -2.112], [10.426, 3.612, -2.112], [8.341, 7.223, -2.112], [6.256, 3.612, -2.112], [6.256, 1.204, -1.277], [8.341, 4.816, -1.277], [2.085, 1.204, -1.277], [4.17, 4.816, -1.277], [6.256, 1.204, 1.277], [8.341, 4.816, 1.277], [2.085, 1.204, 1.277], [4.17, 4.816, 1.277], [0.0, 0.0, 2.112], [10.426, 3.612, 2.112], [8.341, 7.223, 2.112], [6.256, 3.612, 2.112], [0.0, 0.0, 4.666], [10.426, 3.612, 4.666], [8.341, 7.223, 4.666], [6.256, 3.612, 4.666], [6.256, 1.204, 5.5], [8.341, 4.816, 5.5], [2.085, 1.204, 5.5], [4.17, 4.816, 5.5], [4.244, 4.885, 7.971], [2.048, 1.037, 8.053], [8.527, 4.84, 8.049], [6.053, 1.305, 8.057], [2.27, 3.492, 8.811], [6.362, 3.754, 8.823], [8.14, 0.04, 8.815], [8.299, 7.166, 9.107], [5.659, 4.744, 11.134], [2.855, 3.232, 11.28], [11.763, 6.425, 11.237], [1.66, 1.033, 11.59], [9.086, 4.669, 11.553], [5.253, 2.118, 11.655], [8.182, 7.099, 11.867], [7.93, 2.471, 12.316], [6.446, 0.408, 13.433], [7.139, 4.967, 13.427], [2.277, 2.226, 13.781], [5.147, 6.92, 13.822], [9.82, 4.954, 14.051], [5.091, 2.718, 14.166], [3.94, 0.118, 14.973], [7.961, 2.558, 15.049], [3.972, 4.968, 15.504], [6.756, 5.031, 16.007], [6.78, 0.168, 16.054], [2.599, 2.706, 16.285], [5.461, 2.543, 16.988], [9.352, 5.034, 16.757], [1.243, 0.315, 16.586], [4.058, 0.229, 17.77], [8.168, 2.658, 17.817], [4.29, 5.1, 18.085], [7.018, 5.03, 18.88], [7.018, 0.361, 18.907], [3.041, 2.68, 18.969], [5.605, 2.602, 19.77], [9.754, 5.1, 19.479], [1.384, 0.382, 19.515]]}, "structure_relaxed_in_r2scan": {"lattice_angstrom": [[8.341, 0.0, 0.0], [4.17, 7.223, 0.0], [2.312, 3.296, 35.6]], "species": ["Pt", "Pt", "Pt", "Sc", "Sc", "Sc", "Pt", "Pt", "S", "Sc", "Sc", "S", "S", "S", "Sc", "S", "Cd", "Cd", "Cd", "S", "Cd", "S", "S", "S", "Cd", "Cd", "Cd", "Cd", "S", "S", "S", "S", "Cd", "Cd", "Cd", "Cd", "S", "S", "S", "S", "Cd", "Cd", "Cd", "Cd", "S", "S", "S", "S", "Cd", "Cd", "Cd", "Cd", "S", "S", "S", "S", "Cd", "Cd", "Cd", "Cd", "S", "S", "S", "S", "Cd", "Sc", "Cd", "S", "S", "S", "Sc", "Sc", "Pt", "Pt", "Pt", "Sc", "Sc", "Sc", "Pt", "Pt", "Pt", "Sc", "Sc", "Sc", "Pt", "Pt", "Pt", "Sc", "Sc", "Sc", "Pt", "Pt", "Pt", "Sc", "Sc", "Sc"], "cartesian_positions_angstrom": [[6.081, -0.494, -14.843], [5.828, 3.979, -15.008], [1.734, 1.974, -14.756], [0.462, -0.511, -14.026], [4.453, 1.74, -13.978], [8.933, 4.336, -13.986], [7.363, 1.914, -13.543], [3.358, 4.282, -13.463], [6.925, 5.691, -13.478], [5.6, 4.052, -12.074], [1.494, 1.933, -11.96], [10.171, 4.507, -11.496], [4.805, 6.652, -11.251], [4.104, 1.264, -11.393], [6.441, -0.035, -11.928], [7.334, 2.438, -11.03], [8.214, 7.41, -9.014], [10.373, 3.838, -8.964], [4.296, 7.091, -8.769], [6.285, 0.951, -8.001], [6.461, 3.374, -8.721], [2.018, 1.398, -8.073], [4.295, 4.635, -8.071], [8.287, 5.002, -8.068], [6.256, 1.204, -5.5], [8.341, 4.816, -5.5], [2.085, 1.204, -5.5], [4.17, 4.816, -5.5], [0.0, 0.0, -4.666], [10.426, 3.612, -4.666], [8.341, 7.223, -4.666], [6.256, 3.612, -4.666], [0.0, 0.0, -2.112], [10.426, 3.612, -2.112], [8.341, 7.223, -2.112], [6.256, 3.612, -2.112], [6.256, 1.204, -1.277], [8.341, 4.816, -1.277], [2.085, 1.204, -1.277], [4.17, 4.816, -1.277], [6.256, 1.204, 1.277], [8.341, 4.816, 1.277], [2.085, 1.204, 1.277], [4.17, 4.816, 1.277], [0.0, 0.0, 2.112], [10.426, 3.612, 2.112], [8.341, 7.223, 2.112], [6.256, 3.612, 2.112], [0.0, 0.0, 4.666], [10.426, 3.612, 4.666], [8.341, 7.223, 4.666], [6.256, 3.612, 4.666], [6.256, 1.204, 5.5], [8.341, 4.816, 5.5], [2.085, 1.204, 5.5], [4.17, 4.816, 5.5], [4.25, 4.864, 7.994], [2.05, 1.024, 8.082], [8.536, 4.832, 8.081], [6.07, 1.323, 8.087], [2.275, 3.479, 8.805], [6.37, 3.76, 8.83], [8.143, 0.024, 8.802], [8.32, 7.166, 9.09], [5.638, 4.775, 11.198], [2.836, 3.187, 11.313], [11.709, 6.42, 11.256], [1.646, 1.01, 11.556], [9.093, 4.674, 11.558], [5.245, 2.142, 11.63], [8.178, 7.104, 11.882], [7.939, 2.458, 12.342], [6.397, 0.405, 13.432], [7.155, 4.954, 13.452], [2.266, 2.214, 13.789], [5.172, 6.909, 13.836], [9.835, 4.975, 14.074], [5.097, 2.723, 14.181], [3.936, 0.13, 14.986], [7.982, 2.571, 15.087], [4.024, 4.993, 15.495], [6.794, 5.03, 16.047], [6.811, 0.203, 16.023], [2.611, 2.739, 16.253], [5.483, 2.599, 17.008], [9.426, 5.102, 16.769], [1.28, 0.332, 16.585], [4.067, 0.254, 17.76], [8.196, 2.636, 17.84], [4.226, 5.104, 18.059], [6.925, 4.984, 18.924], [6.97, 0.32, 18.86], [2.954, 2.654, 18.919], [5.588, 2.628, 19.748], [9.711, 5.09, 19.485], [1.394, 0.342, 19.52]]}}, {"contact_face": "(210)", "contact_strains_percent": [-1.7, -4.8], "area_angstrom2": 90.4, "formula": "Cd42Pt31S50Sc37", "electron_barrier_eV": 0.68, "hole_barrier_eV": 1.49, "interface_energy_J_per_m2": -0.43, "rough_electron_barrier_at_the_opposite_face_eV": -0.68, "k_mesh": [4, 2, 1], "largest_force_eV_per_angstrom": 0.037, "relaxation_settled": true, "thickest_mixed_layer_angstrom": 0.9, "contact_atoms": 68, "contact_atoms_over_3.6_angstrom_from_the_semiconductors": 38, "structure_from_the_learned_potential": {"lattice_angstrom": [[6.256, 3.612, 0.0], [-6.256, 10.835, 0.0], [2.077, 0.187, 39.109]], "species": ["Sc", "Sc", "Sc", "Sc", "Pt", "Pt", "Pt", "Pt", "Sc", "Sc", "Sc", "Pt", "Pt", "Pt", "Pt", "Sc", "Sc", "Sc", "Sc", "S", "S", "S", "S", "S", "S", "Sc", "Sc", "S", "Cd", "Cd", "Cd", "Cd", "Cd", "S", "S", "Cd", "S", "S", "S", "S", "Cd", "Cd", "Cd", "Cd", "Cd", "Cd", "S", "S", "S", "S", "S", "S", "Cd", "Cd", "Cd", "Cd", "Cd", "Cd", "S", "S", "S", "S", "S", "S", "Cd", "Cd", "Cd", "Cd", "Cd", "Cd", "S", "S", "S", "S", "S", "S", "Cd", "Cd", "Cd", "Cd", "Cd", "Cd", "S", "S", "S", "S", "S", "S", "Cd", "Cd", "Cd", "Cd", "Cd", "Cd", "S", "S", "S", "S", "S", "S", "Cd", "Cd", "Cd", "Cd", "Cd", "S", "S", "Cd", "S", "S", "Sc", "S", "S", "Sc", "S", "Sc", "Sc", "Pt", "Pt", "Sc", "Pt", "Sc", "Sc", "Sc", "Pt", "Pt", "Pt", "Pt", "Sc", "Sc", "Sc", "Sc", "Pt", "Pt", "Pt", "Pt", "Sc", "Sc", "Sc", "Sc", "Pt", "Pt", "Pt", "Pt", "Sc", "Sc", "Sc", "Sc", "Pt", "Pt", "Pt", "Pt", "Sc", "Sc", "Sc", "Sc", "Pt", "Pt", "Pt", "Pt"], "cartesian_positions_angstrom": [[-3.371, 6.757, -15.831], [-0.27, 1.275, -15.856], [-4.999, 9.406, -15.886], [-1.878, 3.971, -15.771], [0.715, 3.844, -14.987], [-2.261, 9.1, -14.935], [-3.828, 11.718, -14.956], [-0.582, 6.519, -14.82], [-1.181, 11.611, -14.247], [3.178, 3.301, -14.003], [0.512, 8.956, -13.812], [-3.042, 5.25, -13.778], [4.814, 5.7, -13.747], [-4.657, 8.068, -13.668], [-0.069, 14.034, -13.605], [2.197, 6.32, -13.421], [-0.581, 4.532, -12.653], [-2.126, 7.531, -12.65], [-3.714, 10.583, -12.412], [-1.173, 9.997, -12.1], [1.84, 4.128, -11.835], [0.129, 6.943, -11.694], [3.959, 6.939, -11.263], [0.442, 0.291, -11.078], [-3.933, 8.17, -11.063], [-0.1, 12.229, -11.357], [4.306, 4.453, -11.232], [-2.538, 12.614, -10.956], [1.901, 3.531, -9.187], [0.071, 7.232, -9.136], [-2.228, 10.894, -8.914], [4.161, 7.274, -8.734], [-3.987, 7.255, -8.632], [4.053, 4.738, -8.25], [0.004, 11.958, -8.129], [0.025, 14.421, -8.479], [0.018, 4.862, -8.119], [2.054, 8.454, -8.075], [-1.9, 8.534, -8.082], [2.039, 1.303, -7.97], [0.0, 12.039, -5.5], [-4.17, 12.039, -5.5], [2.085, 8.427, -5.5], [-2.085, 8.427, -5.5], [4.17, 4.816, -5.5], [0.0, 4.816, -5.5], [2.085, 10.835, -4.666], [-2.085, 10.835, -4.666], [4.17, 7.223, -4.666], [0.0, 7.223, -4.666], [0.0, 0.0, -4.666], [2.085, 3.612, -4.666], [2.085, 10.835, -2.112], [-2.085, 10.835, -2.112], [4.17, 7.223, -2.112], [0.0, 7.223, -2.112], [0.0, 0.0, -2.112], [2.085, 3.612, -2.112], [0.0, 12.039, -1.277], [-4.17, 12.039, -1.277], [2.085, 8.427, -1.277], [-2.085, 8.427, -1.277], [4.17, 4.816, -1.277], [0.0, 4.816, -1.277], [0.0, 12.039, 1.277], [-4.17, 12.039, 1.277], [2.085, 8.427, 1.277], [-2.085, 8.427, 1.277], [4.17, 4.816, 1.277], [0.0, 4.816, 1.277], [2.085, 10.835, 2.112], [-2.085, 10.835, 2.112], [4.17, 7.223, 2.112], [0.0, 7.223, 2.112], [0.0, 0.0, 2.112], [2.085, 3.612, 2.112], [2.085, 10.835, 4.666], [-2.085, 10.835, 4.666], [4.17, 7.223, 4.666], [0.0, 7.223, 4.666], [0.0, 0.0, 4.666], [2.085, 3.612, 4.666], [0.0, 12.039, 5.5], [-4.17, 12.039, 5.5], [2.085, 8.427, 5.5], [-2.085, 8.427, 5.5], [4.17, 4.816, 5.5], [0.0, 4.816, 5.5], [2.01, 8.389, 7.984], [-4.18, 11.992, 8.003], [-2.155, 8.397, 8.02], [-0.061, 4.806, 8.062], [0.013, 11.935, 8.092], [4.155, 4.848, 8.1], [-0.02, 14.389, 8.834], [2.06, 3.6, 8.83], [-0.039, 7.237, 8.976], [-2.117, 10.79, 8.964], [2.118, 10.748, 8.98], [-2.135, 3.703, 9.014], [-2.684, 5.627, 10.699], [2.412, 2.616, 11.178], [0.506, 0.593, 11.295], [-3.051, 10.285, 11.342], [-0.866, 7.776, 11.352], [4.272, 4.294, 12.043], [0.408, 9.89, 12.207], [-3.271, 7.774, 12.906], [3.543, 7.89, 12.958], [0.286, 6.301, 13.678], [2.885, 5.67, 13.782], [1.824, 3.286, 13.87], [-2.482, 11.441, 13.874], [1.389, 8.532, 14.07], [-5.529, 10.048, 14.044], [4.465, 3.078, 14.251], [-0.011, 11.26, 14.266], [-2.549, 4.361, 15.483], [-3.964, 7.052, 15.5], [1.503, 1.305, 15.44], [5.032, 5.378, 15.561], [0.136, 4.175, 15.484], [-1.294, 6.929, 15.638], [-3.004, 9.56, 15.586], [-0.286, 9.378, 16.354], [2.746, 3.808, 16.489], [-1.932, 12.071, 16.518], [1.364, 6.498, 16.493], [5.46, 3.599, 17.468], [0.788, 11.822, 17.411], [2.385, 9.007, 17.544], [3.898, 6.344, 17.629], [-2.735, 7.904, 18.098], [-4.326, 10.64, 17.845], [0.426, 2.494, 17.947], [-1.098, 5.198, 17.863], [-1.666, 10.359, 18.676], [3.021, 2.205, 18.739], [1.46, 4.894, 18.744], [-0.088, 7.586, 18.702], [0.94, 10.112, 19.596], [-0.55, 12.79, 19.8], [4.165, 4.594, 19.791], [2.542, 7.361, 19.865], [-4.141, 8.92, 20.341], [0.553, 0.796, 20.385], [-1.039, 3.484, 20.449], [-2.614, 6.191, 20.447], [-1.442, 8.662, 20.855], [-2.972, 11.326, 20.962], [1.633, 3.231, 20.959], [0.053, 5.928, 20.958], [-0.334, 11.035, 21.912], [4.24, 2.911, 21.968], [2.699, 5.641, 21.986], [1.154, 8.338, 21.969], [-4.001, 6.976, 22.926], [-5.715, 9.949, 22.761], [-1.034, 1.714, 22.938], [-2.496, 4.373, 22.926]]}, "structure_relaxed_in_r2scan": {"lattice_angstrom": [[6.256, 3.612, 0.0], [-6.256, 10.835, 0.0], [1.999, 0.126, 39.188]], "species": ["Sc", "Sc", "Sc", "Sc", "Pt", "Pt", "Pt", "Pt", "Sc", "Sc", "Sc", "Pt", "Pt", "Pt", "Pt", "Sc", "Sc", "Sc", "Sc", "S", "S", "S", "S", "S", "S", "Sc", "Sc", "S", "Cd", "Cd", "Cd", "Cd", "Cd", "S", "S", "Cd", "S", "S", "S", "S", "Cd", "Cd", "Cd", "Cd", "Cd", "Cd", "S", "S", "S", "S", "S", "S", "Cd", "Cd", "Cd", "Cd", "Cd", "Cd", "S", "S", "S", "S", "S", "S", "Cd", "Cd", "Cd", "Cd", "Cd", "Cd", "S", "S", "S", "S", "S", "S", "Cd", "Cd", "Cd", "Cd", "Cd", "Cd", "S", "S", "S", "S", "S", "S", "Cd", "Cd", "Cd", "Cd", "Cd", "Cd", "S", "S", "S", "S", "S", "S", "Cd", "Cd", "Cd", "Cd", "Cd", "S", "S", "Cd", "S", "S", "Sc", "S", "S", "Sc", "S", "Sc", "Sc", "Pt", "Pt", "Sc", "Pt", "Sc", "Sc", "Sc", "Pt", "Pt", "Pt", "Pt", "Sc", "Sc", "Sc", "Sc", "Pt", "Pt", "Pt", "Pt", "Sc", "Sc", "Sc", "Sc", "Pt", "Pt", "Pt", "Pt", "Sc", "Sc", "Sc", "Sc", "Pt", "Pt", "Pt", "Pt", "Sc", "Sc", "Sc", "Sc", "Pt", "Pt", "Pt", "Pt"], "cartesian_positions_angstrom": [[-3.355, 6.773, -15.844], [-0.262, 1.316, -15.883], [-4.987, 9.434, -15.938], [-1.87, 3.988, -15.796], [0.704, 3.834, -15.021], [-2.259, 9.133, -15.031], [-3.833, 11.755, -15.098], [-0.589, 6.551, -14.906], [-1.185, 11.626, -14.323], [3.176, 3.303, -14.077], [0.505, 8.972, -13.929], [-3.052, 5.217, -13.794], [4.799, 5.724, -13.746], [-4.651, 8.096, -13.754], [-0.131, 14.034, -13.635], [2.176, 6.299, -13.414], [-0.581, 4.549, -12.679], [-2.147, 7.548, -12.715], [-3.725, 10.576, -12.485], [-1.176, 9.996, -12.189], [1.828, 4.078, -11.864], [0.114, 6.943, -11.708], [3.987, 6.887, -11.284], [0.431, 0.279, -11.106], [-3.927, 8.177, -11.061], [-0.108, 12.202, -11.453], [4.281, 4.383, -11.329], [-2.537, 12.548, -10.914], [1.937, 3.508, -9.193], [0.094, 7.221, -9.145], [-2.201, 10.884, -8.899], [4.195, 7.236, -8.769], [-3.978, 7.243, -8.675], [4.055, 4.729, -8.172], [0.025, 11.944, -8.074], [0.012, 14.4, -8.539], [0.036, 4.849, -8.108], [2.086, 8.436, -8.065], [-1.883, 8.512, -8.06], [2.028, 1.271, -7.955], [0.0, 12.039, -5.5], [-4.17, 12.039, -5.5], [2.085, 8.427, -5.5], [-2.085, 8.427, -5.5], [4.17, 4.816, -5.5], [0.0, 4.816, -5.5], [2.085, 10.835, -4.666], [-2.085, 10.835, -4.666], [4.17, 7.223, -4.666], [0.0, 7.223, -4.666], [0.0, 0.0, -4.666], [2.085, 3.612, -4.666], [2.085, 10.835, -2.112], [-2.085, 10.835, -2.112], [4.17, 7.223, -2.112], [0.0, 7.223, -2.112], [0.0, 0.0, -2.112], [2.085, 3.612, -2.112], [0.0, 12.039, -1.277], [-4.17, 12.039, -1.277], [2.085, 8.427, -1.277], [-2.085, 8.427, -1.277], [4.17, 4.816, -1.277], [0.0, 4.816, -1.277], [0.0, 12.039, 1.277], [-4.17, 12.039, 1.277], [2.085, 8.427, 1.277], [-2.085, 8.427, 1.277], [4.17, 4.816, 1.277], [0.0, 4.816, 1.277], [2.085, 10.835, 2.112], [-2.085, 10.835, 2.112], [4.17, 7.223, 2.112], [0.0, 7.223, 2.112], [0.0, 0.0, 2.112], [2.085, 3.612, 2.112], [2.085, 10.835, 4.666], [-2.085, 10.835, 4.666], [4.17, 7.223, 4.666], [0.0, 7.223, 4.666], [0.0, 0.0, 4.666], [2.085, 3.612, 4.666], [0.0, 12.039, 5.5], [-4.17, 12.039, 5.5], [2.085, 8.427, 5.5], [-2.085, 8.427, 5.5], [4.17, 4.816, 5.5], [0.0, 4.816, 5.5], [2.062, 8.45, 7.997], [-4.166, 12.026, 8.015], [-2.127, 8.436, 8.036], [-0.04, 4.847, 8.075], [0.03, 11.961, 8.118], [4.173, 4.875, 8.113], [-0.0, 14.423, 8.837], [2.077, 3.629, 8.824], [0.009, 7.28, 8.902], [-2.115, 10.833, 8.964], [2.135, 10.795, 8.962], [-2.112, 3.72, 9.002], [-2.565, 5.648, 10.742], [2.42, 2.654, 11.212], [0.486, 0.688, 11.316], [-3.078, 10.216, 11.361], [-0.831, 7.752, 11.332], [4.28, 4.266, 12.077], [0.405, 9.885, 12.185], [-3.293, 7.764, 12.84], [3.502, 7.856, 12.971], [0.309, 6.236, 13.737], [2.904, 5.654, 13.812], [1.901, 3.296, 14.044], [-2.468, 11.47, 13.956], [1.356, 8.506, 14.048], [-5.475, 10.033, 14.138], [4.525, 3.08, 14.309], [0.002, 11.222, 14.274], [-2.528, 4.362, 15.464], [-3.953, 7.042, 15.496], [1.501, 1.276, 15.502], [5.081, 5.381, 15.572], [0.128, 4.182, 15.567], [-1.302, 6.917, 15.642], [-3.005, 9.534, 15.586], [-0.282, 9.338, 16.396], [2.738, 3.829, 16.539], [-1.904, 12.019, 16.558], [1.303, 6.565, 16.516], [5.473, 3.594, 17.456], [0.8, 11.791, 17.401], [2.385, 8.982, 17.537], [3.872, 6.354, 17.59], [-2.717, 7.878, 18.104], [-4.334, 10.608, 17.964], [0.379, 2.486, 18.113], [-1.118, 5.212, 17.897], [-1.665, 10.335, 18.695], [3.018, 2.195, 18.741], [1.437, 4.917, 18.777], [-0.081, 7.578, 18.761], [0.939, 10.072, 19.557], [-0.526, 12.832, 19.808], [4.128, 4.609, 19.684], [2.589, 7.315, 19.926], [-4.151, 8.875, 20.356], [0.537, 0.78, 20.43], [-1.034, 3.444, 20.477], [-2.623, 6.167, 20.456], [-1.475, 8.656, 20.905], [-3.032, 11.319, 20.962], [1.656, 3.215, 20.974], [0.034, 5.879, 21.081], [-0.382, 11.022, 21.88], [4.221, 2.92, 21.946], [2.683, 5.601, 22.04], [1.11, 8.313, 21.956], [-4.084, 6.953, 22.91], [-5.752, 9.898, 22.775], [-1.101, 1.659, 23.048], [-2.539, 4.375, 22.822]]}}], "notes_on_the_results": {"notes": ["in cells 1 and 2 the two interfaces together are rich in the semiconductor's anions, as the search could choose among a face's endings and add atoms; a real contact with fewer to draw on could have another barrier", "in 1 of its 2 cells the two crystals have mixed, so the interface isn't abrupt: the barrier there is that of the mixed layer found, and not of the contact's own crystal and face, and the interface energy includes the heat of that reaction, as far as this thin cell and short search let it go", "the search could add or remove atoms at the chemical potentials given, as if from a reservoir, and the interface energy includes what that gained; had the two crystals been their only source, with pure elements left over, the same cells would give 0.75 J/m², or less if those elements reacted in turn", "the calculated gap is 0.2 to 0.4 eV narrower than the measured one"]}, "run_times": ["structure search with the learned potential PET-MAD, 2 runs (96 to 160 atoms): 393 to 810 s each on 16 vCPUs (AMD EPYC, Intel Xeon).", "r²SCAN relaxation in our DFT code, 2 runs (96 to 160 atoms): 64 to 445 s each on 16 vCPUs (AMD EPYC, Intel Xeon).", "r²SCAN single point in our DFT code (96 atoms): 641 s on 16 vCPUs (Intel Xeon).", "r²SCAN single point in our DFT code (160 atoms): 300 s on 16 vCPUs (AMD EPYC)."]}